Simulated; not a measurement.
{"formula": "TmAgSi", "space_group": "P-62m", "property": "Seebeck coefficient against doping and temperature", "of": {"carriers": "holes"}, "method": {"name": "Boltzmann equation at a constant relaxation time, on r²SCAN's bands with spin–orbit coupling", "program": "VASP 6.6.1 and BoltzTraP2 26.3.1", "known_error": "In our tests on six undoped semimetals at 300 K, it had the wrong sign in four, and missed the measured coefficients by 9 to 177 μV/K. In later tests with our DFT code on ScAs and WSi₂, whose bands overlap by over 1 eV, it had the right signs, and missed their small coefficients by up to 7 μV/K. Our only test on a doped crystal whose bands overlap by over 0.1 eV in r²SCAN was Cu₃SbSe₄, which is really a semiconductor, and there it missed measured coefficients by up to 340 μV/K."}, "notes": ["The bands are VASP's, with its own PAW files, since our DFT code can't give spin–orbit coupling with the PAW files that we made to hold 4f in the core. So their gap without the coupling can differ from the ground state's.", "BoltzTraP2 interpolated the bands from 524 k-points that symmetry leaves distinct, and misses further points near the edges by about 1 meV.", "Each mass is that of one parabolic band with as many holes and the same conductivity or Seebeck coefficient. Those are of the holes alone, and count the undoped crystal's own among them.", "The values without an axis are for grains of all orientations side by side.", "While one sign of carrier conducts, the coefficient depends on how the relaxation time changes with energy, and not on its length. The second set of values has scattering in proportion to the density of states, which in doped crystals missed measurements by more, nearly always falling short, and sometimes had the wrong sign. Among undoped semimetals it had the measured sign in CoSi, NbP, NbAs, TaAs and ScAs, but on r²SCAN's bands not in Fe₂VAl.", "Doping only moves the Fermi level in the static crystal's bands, which is crude at 10²¹ per cm³. Phonon drag and polarons are left out, and whether the crystal can be so doped or so heated isn't calculated.", "The remaining notes are on the crystal's structure and ground state.", "Tm is calculated as trivalent, with its 4f electrons held in the core, so their moment and levels are left out. Its PAW file is pslibrary's, regenerated with an added f projector that was set by agreement with VASP."], "caution": "Some of these results are doubtful; see the notes after them.", "values": {"net_doping_per_cm3": [1e+18, 1e+19, 1e+20, 1e+21], "seebeck_coefficient_microvolt_per_K": {"300 K": [-15, -15, -13, 30], "600 K": [-15, -14, -10, 43], "900 K": [-7, -6, -1, 49]}, "seebeck_coefficient_with_scattering_by_density_of_states_microvolt_per_K": {"300 K": [-24, -24, -21, 25], "600 K": [-32, -32, -29, 21], "900 K": [-31, -31, -28, 10]}, "seebeck_coefficient_by_axis_microvolt_per_K": {"a": {"300 K": [-6, -6, -4, 34], "600 K": [1, 1, 6, 54], "900 K": [13, 13, 19, 66]}, "c": {"300 K": [-21, -21, -19, 27], "600 K": [-25, -25, -21, 33], "900 K": [-20, -19, -15, 35]}}, "conductivity_over_relaxation_time_1e18_per_ohm_m_s": {"300 K": [42, 42, 41, 46], "600 K": [46, 46, 45, 51], "900 K": [51, 51, 51, 57]}, "conductivity_over_relaxation_time_by_axis_1e18_per_ohm_m_s": {"a": {"300 K": [26, 26, 26, 31], "600 K": [28, 28, 28, 35], "900 K": [31, 31, 31, 39]}, "c": {"300 K": [75, 75, 72, 74], "600 K": [82, 82, 80, 83], "900 K": [91, 91, 89, 93]}}, "undoped_seebeck_coefficient_microvolt_per_K": {"300 K": -15, "600 K": -15, "900 K": -7}, "undoped_seebeck_coefficient_with_scattering_by_density_of_states_microvolt_per_K": {"300 K": -24, "600 K": -32, "900 K": -31}, "undoped_seebeck_coefficient_by_axis_microvolt_per_K": {"a": {"300 K": -6, "600 K": 1, "900 K": 13}, "c": {"300 K": -21, "600 K": -25, "900 K": -20}}, "undoped_conductivity_over_relaxation_time_1e18_per_ohm_m_s": {"300 K": 42, "600 K": 46, "900 K": 51}, "undoped_conductivity_over_relaxation_time_by_axis_1e18_per_ohm_m_s": {"a": {"300 K": 26, "600 K": 28, "900 K": 31}, "c": {"300 K": 75, "600 K": 82, "900 K": 91}}, "undoped_carriers_of_each_sign_per_cm3": {"300 K": 3e+20, "600 K": 3.6e+20, "900 K": 4.5e+20}, "fermi_level_below_the_valence_band_top_eV": {"300 K": [0.17, 0.17, 0.18, 0.31], "600 K": [0.17, 0.17, 0.18, 0.3], "900 K": [0.16, 0.16, 0.17, 0.3]}, "conductivity_mass_in_electron_masses": {"300 K": [0.57, 0.57, 0.59, 0.67], "600 K": [0.6, 0.6, 0.61, 0.68], "900 K": [0.64, 0.64, 0.65, 0.7]}, "seebeck_mass_in_electron_masses": {"300 K": [1.0, 1.0, 1.1, 1.6], "600 K": [1.2, 1.2, 1.2, 1.5], "900 K": [1.3, 1.3, 1.3, 1.5]}, "highest_power_factor_over_relaxation_time_1e10_W_per_m_K2_s": {"300 K": 4.1, "600 K": 9.3, "900 K": 14}, "doping_at_that_power_factor_per_cm3": {"300 K": 1e+21, "600 K": 1e+21, "900 K": 1e+21}, "seebeck_coefficient_at_that_power_factor_microvolt_per_K": {"300 K": 30, "600 K": 43, "900 K": 49}, "overlap_of_these_bands_eV": 0.32}, "structure": {"cell": {"a": 6.951, "c": 4.129}, "sites": [["Tm", "3f", 0.4182, 0, 0], ["Ag", "3g", 0.7485, 0, 0.5], ["Si", "1a", 0, 0, 0], ["Si", "2d", "1/3", "2/3", 0.5]], "relaxed_in": "r²SCAN", "starting_structure": "a calculated one from the Materials Project"}, "ground_state": {"method": "r²SCAN", "program": "our DFT code", "energy_above_hull_meV_per_atom": 0, "magnetic_order_without_4f_moments": "none"}, "notes_on_the_results": {"notes": ["The undoped crystal's own electrons and holes change the coefficient by 10 μV/K or more up to 10²¹ per cm³ at 300 K, up to 10²¹ at 600 K and up to 10²¹ at 900 K, and the second set's often at heavier doping and lower temperature too. Those values, of which some even have their sign reversed, hang on the overlap, and on giving electrons and holes the same relaxation time. r²SCAN can close a real gap. In our DFT code and without spin–orbit coupling, HSE06 gives these bands no gap.", "The bands have an overlap of 0.32 eV, against an overlap of 0.31 eV without spin–orbit coupling. A narrow gap or an overlap can change much with the method, and these results with it. The 4f electrons of Tm are held in the core. That leaves out their moments, which would scatter the carriers, and their levels, which may lie in the gap and trap them.", "Within 0.3 eV of their top, the valence bands have maxima at a point near k = (0, 0, 0.1) (2 valleys), at Γ (one valley, 0.03 eV lower) and at Γ (one valley, 0.06 eV lower). Here k is in the reciprocal axes of the conventional cell. Valleys with a barrier of under 15 meV between them count as one.", "If the real crystal has a gap, even HSE06 may leave it too narrow or closed, since the structure was relaxed without one, which can move the bonds that set it.", "The undoped values hang on the overlap, and the coefficient above all on the assumption that electrons and holes have the same relaxation time.", "The highest power factor is sought among the dopings of 10¹⁷ to 10²¹ per cm³ that give the coefficient the carriers' own sign, and leave the Fermi level within 0.5 eV of the overlap. At 300, 600 and 900 K it is still rising at one of those limits. At 300, 600 and 900 K its coefficient is under 100 μV/K in size, so the carriers' own conduction of heat would leave a poor thermoelectric.", "The remaining notes are on the crystal's structure and ground state.", "Learned potentials relaxed some other structures of this formula and put them higher, and DFT didn't calculate them, so one may still be lower."]}, "run_times": {"this_property": ["VASP, r²SCAN single point, 2 runs (9 atoms): 57 s (45 k-points, light settings) and 3.8 min (360 k-points) on 4 vCPUs (AMD EPYC).", "VASP, r²SCAN single point with band energies (9 atoms, 360 k-points, bands at 333 k-points): 7.4 min on 16 vCPUs (AMD EPYC).", "VASP, r²SCAN+SOC single point with band energies, 4 runs (9 atoms, 360 k-points): from 21 min (bands at 30 k-points) to 55 min (bands at 249 k-points) on 16 vCPUs, summing to 2.6 h.", "BoltzTraP2, band interpolation and Boltzmann transport (9 atoms, 22 bands, 524 irreducible k-points): 23 s on 4 vCPUs (AMD EPYC).", "BoltzTraP2, band interpolation and search for valleys (9 atoms, 22 bands, 524 irreducible k-points): 18 s on 4 vCPUs (AMD EPYC).", "Together these used 43 vCPU-hours."]}}